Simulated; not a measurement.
{"series": "Capture at the levels of N_O–Sc_Hf in monoclinic HfO₂", "what_changes": "the charge", "about": "These values are gathered from the members' own records, and the series may have further members that aren't given here. A pair of members is compared in the methods that have both. The methods disagree on it if two put it in opposite orders, each by more than any stated margin, and it's otherwise too close to tell if one is within that margin. Signs are counted likewise. A percentage is null where the mean size is within the margin. Agreement between methods doesn't show that they're right.", "quantities": [{"quantity": "the level above the valence band, in eV", "methods_and_checks": ["DFT, in supercells of 120 to 224 sites, with the screened hybrid HSE06, r²SCAN with 1/ε∞ of exact exchange (DD-r²SCAN), the middle-range hybrid HISS and plain r²SCAN. Each has its own band edges and its own curves, along the line between the two charges' minima. A small v is a vacancy. HSE06's levels passed their lab check, missing 55 measured ones, mostly in Si, Ge and GaN, by 0.13 eV on average (10% of the gap), while HISS's and r²SCAN's failed it. HSE06's differences within a host missed by 0.14 eV, nearly their own mean size, its only three in oxides were about 0.4 eV too shallow, and no gate oxide or silicon nitride was checked."], "members": [{"member": "(+2/+1)", "note": "It lies on site 2 of O's 2 kinds (3 Hf at a mean 2.08 Å in the crystal). Its own record has further notes.", "HSE06": 1.66, "DD-r²SCAN": 1.85, "HISS": 2.07, "r²SCAN": 0.73}, {"member": "(+1/0)", "note": "It lies on site 2 of O's 2 kinds (3 Hf at a mean 2.08 Å in the crystal). 0 is never the stable charge. Its own record has further notes.", "HSE06": 2.17, "DD-r²SCAN": 2.65, "HISS": 2.77, "r²SCAN": 1.41}, {"member": "(-1/-2)", "note": "It lies on site 1 of O's 2 kinds (4 Hf at a mean 2.20 Å in the crystal). -1 is never the stable charge. Its own record has further notes.", "HSE06": 2.08, "DD-r²SCAN": 2.62, "HISS": 2.76, "r²SCAN": 1.36}], "agreement": {"margin": 0.03, "all methods": {"on_each_member's_sign": {"agree": 3, "disagree": 0}, "on_each_pair's_order": {"disagree": 0}}, "DD-r²SCAN against HSE06": {"on_each_member's_sign": {"agree": 3, "disagree": 0}, "on_each_pair's_order": {"disagree": 0}, "mean_difference": 0.403, "mean_absolute_difference_as_percent_of_the_mean_size": 20.5, "mean_absolute_difference_in_changes_between_members_as_percent_of_their_mean_size": 68.6}, "HISS against HSE06": {"on_each_member's_sign": {"agree": 3, "disagree": 0}, "on_each_pair's_order": {"disagree": 0}, "mean_difference": 0.563, "mean_absolute_difference_as_percent_of_the_mean_size": 28.6, "mean_absolute_difference_in_changes_between_members_as_percent_of_their_mean_size": 52.9}, "r²SCAN against HSE06": {"on_each_member's_sign": {"agree": 3, "disagree": 0}, "on_each_pair's_order": {"agree": 3, "disagree": 0}, "mean_difference": -0.803, "mean_absolute_difference_as_percent_of_the_mean_size": 40.8, "mean_absolute_difference_in_changes_between_members_as_percent_of_their_mean_size": 41.2}}}, {"quantity": "the mean of the two charges' relaxation energies, in eV", "methods_and_checks": ["DFT, in supercells of 120 to 224 sites, with the screened hybrid HSE06, r²SCAN with 1/ε∞ of exact exchange (DD-r²SCAN), the middle-range hybrid HISS and plain r²SCAN. Each has its own band edges and its own curves, along the line between the two charges' minima. A small v is a vacancy. These missed their lab check: 20 in HSE06, mostly in GaN, were too large by 0.17 eV on average (53% of their mean), as an offset and not a factor, though changes within a host were good to 28%."], "members": [{"member": "(+2/+1)", "note": "It lies on site 2 of O's 2 kinds (3 Hf at a mean 2.08 Å in the crystal). Its own record has further notes. HSE06's, DD-r²SCAN's, HISS's and r²SCAN's rest on an extended curve.", "HSE06": 3.39, "DD-r²SCAN": 3.6, "HISS": 3.86, "r²SCAN": 2.98}, {"member": "(+1/0)", "note": "It lies on site 2 of O's 2 kinds (3 Hf at a mean 2.08 Å in the crystal). 0 is never the stable charge. Its own record has further notes.", "HSE06": 1.35, "HISS": 1.46, "r²SCAN": 1.22}, {"member": "(-1/-2)", "note": "It lies on site 1 of O's 2 kinds (4 Hf at a mean 2.20 Å in the crystal). -1 is never the stable charge. Its own record has further notes.", "HSE06": 1.24, "DD-r²SCAN": 1.3, "HISS": 1.37}]}, {"quantity": "the classical barrier to capturing an electron, in eV, where the level is in the gap and the curves give one under 2.5", "methods_and_checks": ["DFT, in supercells of 120 to 224 sites, with the screened hybrid HSE06, r²SCAN with 1/ε∞ of exact exchange (DD-r²SCAN), the middle-range hybrid HISS and plain r²SCAN. Each has its own band edges and its own curves, along the line between the two charges' minima. A small v is a vacancy. These missed their lab check: half of 16 in HSE06 were 0.12 to 2.3 eV where the measured activation energy is under 0.09, so a high one doesn't show that the real capture is slow."], "members": [{"member": "(+2/+1)", "note": "It lies on site 2 of O's 2 kinds (3 Hf at a mean 2.08 Å in the crystal). Its own record has further notes. HSE06's, DD-r²SCAN's, HISS's and r²SCAN's rest on an extended curve.", "HSE06": 0.06, "DD-r²SCAN": 0.02, "HISS": 0.09, "r²SCAN": 0.05}, {"member": "(+1/0)", "note": "It lies on site 2 of O's 2 kinds (3 Hf at a mean 2.08 Å in the crystal). 0 is never the stable charge. Its own record has further notes."}, {"member": "(-1/-2)", "note": "It lies on site 1 of O's 2 kinds (4 Hf at a mean 2.20 Å in the crystal). -1 is never the stable charge. Its own record has further notes."}]}, {"quantity": "the classical barrier to capturing a hole, in eV, where the level is in the gap and the curves give one under 2.5", "methods_and_checks": ["DFT, in supercells of 120 to 224 sites, with the screened hybrid HSE06, r²SCAN with 1/ε∞ of exact exchange (DD-r²SCAN), the middle-range hybrid HISS and plain r²SCAN. Each has its own band edges and its own curves, along the line between the two charges' minima. A small v is a vacancy. These missed their lab check: half of 16 in HSE06 were 0.12 to 2.3 eV where the measured activation energy is under 0.09, so a high one doesn't show that the real capture is slow."], "members": [{"member": "(+2/+1)", "note": "It lies on site 2 of O's 2 kinds (3 Hf at a mean 2.08 Å in the crystal). Its own record has further notes.", "HSE06": 0.06, "DD-r²SCAN": 0.02, "HISS": 0.03}, {"member": "(+1/0)", "note": "It lies on site 2 of O's 2 kinds (3 Hf at a mean 2.08 Å in the crystal). 0 is never the stable charge. Its own record has further notes. DD-r²SCAN's and r²SCAN's rest on an extended curve.", "r²SCAN": 0.01}, {"member": "(-1/-2)", "note": "It lies on site 1 of O's 2 kinds (4 Hf at a mean 2.20 Å in the crystal). -1 is never the stable charge. Its own record has further notes. DD-r²SCAN's and r²SCAN's rest on an extended curve.", "r²SCAN": 0.03}]}]}